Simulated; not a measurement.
{"formula": "Sr7Hf(BO3)6", "space_group": "R-3", "property": "band gap", "method": {"name": "HSE06, without phonons or spin–orbit coupling, but for the values that name the coupling", "program": "dft"}, "notes": ["HSE06's band edges were sought on its k-mesh, at points where the ground state's bands lie at or near their edges, and where its own levels pointed to a narrower gap. So a place that symmetry doesn't fix is usually taken from those bands, and is only rough.", "The change that spin–orbit coupling makes to the gap is from HSE06 made self-consistent with it.", "Coordinates of k are in the reciprocal axes of the conventional cell."], "structure": {"cell": {"a": 12.497, "c": 9.411}, "sites": [["Sr", "3a", 0, 0, 0], ["Sr", "18f", 0.0406, 0.4629, 0.3161], ["Hf", "3b", 0, 0, 0.5], ["B", "18f", 0.0554, 0.1989, 0.2429], ["O", "18f", 0.0066, 0.7428, 0.7992], ["O", "18f", 0.04, 0.1561, 0.3844], ["O", "18f", 0.0475, 0.8668, 0.158]], "relaxed_in": "r²SCAN", "starting_structure": "a calculated one from the Materials Cloud three-dimensional crystals database, as copied in the data set Massive Atomic Diversity"}, "values": {"band_gap_eV": 6.12, "gap_type": "indirect", "valence_top_at": "near k = (0, 0.56, 0.17)", "conduction_bottom_at": "Γ", "least_direct_gap_eV": 6.16, "least_direct_gap_at": "Γ", "band_gap_with_spin_orbit_eV": 6.12, "least_direct_gap_with_spin_orbit_eV": 6.15}, "ground_state": {"method": "r²SCAN", "program": "dft", "energy_above_hull_meV_per_atom": 0, "band_gap_eV": 5.0, "band_gap_with_spin_orbit_eV": 4.99, "magnetic_order": "none"}, "notes_on_the_results": {"on_the_method": {"known_error": "In our tests on 19 crystals other than halides to which it gave over 6 eV, HSE06 missed the measured gap, mostly an edge of absorption, by 0.65 eV on average, and was usually too narrow."}}, "run_times": {"this_property": ["HSE06 single point with band energies (32 atoms, 3×3×3 k-mesh, bands at 1 k-point): 88 s on 16 vCPUs (AMD EPYC).", "HSE06+SOC single point with band energies (32 atoms, 3×3×3 k-mesh, bands at 1 k-point): 9.1 min on 16 vCPUs (AMD EPYC).", "Together these used 2.8 vCPU-hours."]}}